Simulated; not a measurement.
{"formula": "LaNi12", "space_group": "I4/mmm", "property": "orbital make-up of the electronic states", "method": {"name": "r²SCAN, with Löwdin's projections of the states", "program": "our DFT code", "known_error": "In our tests on 61 crystals, our DFT code and VASP agreed within 0.05 eV on a centre and 1 point on a share nine times in ten, but another choice of orbitals often changes a share by 10 to 60% of itself, and typically moves a centre by 0.1 eV, or by 0.3 for an early metal's d and 0.7 for a metal's p."}, "notes": ["Our DFT code projects the states on free atoms' orbitals, made orthogonal by Löwdin's method, and our own script averages over energy, so counts and shares are approximate.", "A shell's centre is the mean energy of the middle 80% of its filled states, over all its element's atoms, and its marks are the means around their 10% and 90% points. Its count includes its share of the bonds, so a formally empty shell has one too.", "Energies are from the Fermi level, and states are counted down to −12 eV, or −17 for La 5d. A shell may have gaps between its marks, so its centre is a mean and needn't be a level. Weight in a distant band can pull a mark far out, and the centre too.", "Densities of states are of both spins, and are converged to about 5%, except beside narrow peaks and in dips. Those at the Fermi level are averaged over about 0.1 eV, so beside a steep edge they take in its tail.", "The rest of the states lies in shells that aren't named, such as most elements' outer s, or in no orbital, as between the atoms. Most metals' empty p shells aren't projected on, so their neighbours' counts and shares take in part of that weight.", "The d shell of La is wide enough to take in part of the neighbours' states, so its weight in the filled states and at the Fermi level can be too high.", "The f shell of La is empty in the free atom, so its count is mixed in from other states, and its weight in the filled states and at the Fermi level depends much on the projection.", "The remaining notes are on the crystal's structure and ground state.", "r²SCAN can give a metal moments that are too large, or that the real one lacks, and can choose the wrong order."], "caution": "The crystal's structure or ground state is in some doubt; see the notes after the results.", "structure": {"cell": {"a": 8.26, "c": 4.665}, "sites": [["La", "2a", 0, 0, 0], ["Ni", "8f", 0.25, 0.25, 0.25], ["Ni", "8i", 0.3573, 0, 0], ["Ni", "8j", 0.2643, 0.5, 0]], "relaxed_in": "r²SCAN", "starting_structure": "a calculated one from the Alexandria database"}, "values": {"filled_shells": {"La 5d": {"electrons_per_atom": 2.6, "centre_eV": -3.12, "lower_mark_eV": -5.5, "upper_mark_eV": -1.1}, "La 4f": {"electrons_per_atom": 0.3, "centre_eV": -2.03, "lower_mark_eV": -4.0, "upper_mark_eV": -0.5}, "Ni 3d": {"electrons_per_atom": 8.8, "centre_eV": -2.22, "lower_mark_eV": -4.0, "upper_mark_eV": -0.7}}, "states_at_the_fermi_level_per_eV_per_atom": 1.13, "mean_states_per_eV_per_atom_in_ranges_from_the_fermi_level": {"−1.5 to 0 eV": 1.86, "−0.3 to 0 eV": 1.04, "0 to 0.3 eV": 1.33, "0 to 1.5 eV": 0.64}, "shares_at_the_fermi_level_percent": {"Ni 3d": 89, "La 5d": 2, "the rest": 9}, "states_at_the_fermi_level_per_eV_per_atom_of_its_element": {"La 5d": 0.26, "La 4f": 0.045, "Ni 3d": 1.09}}, "ground_state": {"method": "r²SCAN", "program": "our DFT code", "energy_above_hull_meV_per_atom": 59, "magnetic_order": "ferromagnetic"}, "notes_on_the_results": {"notes": ["Within 1.5 eV of the Fermi level the density of states, per eV and atom and averaged over about 0.1 eV, is highest (2.80) at −1.25 eV. Within 1.5 eV of the Fermi level it is lowest (0.31) at +1.35 eV.", "The remaining notes are on the crystal's structure and ground state.", "In its magnetic order, a distortion shifts atoms by up to 0.02 Å, which is averaged out in the structure that is given."]}, "run_times": {"this_property": ["Our DFT code, r²SCAN single point with density of states (13 atoms, 9×9×9 k-mesh, 16×16×16 k-mesh for the density of states, spin-polarised): 3.4 min on 16 vCPUs (AMD EPYC)."]}}